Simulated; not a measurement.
{"formula": "Sc4O4Se3", "space_group": "Amm2", "property": "electric field gradients and quadrupole couplings", "method": {"name": "r²SCAN", "program": "dft", "known_error": "In our tests on 74 crystals, 83 quadrupole couplings of various elements lay typically 10% from the measured ones, and within 25% four times in five, though small ones can be far off."}, "notes": ["The gradients are for atoms at rest. Vzz is the tensor's principal value of largest size. A coupling is the size of eQVzz/h, for the isotope's tabulated quadrupole moment Q (Stone, IAEA, INDC(NDS)-0833, 2021). A site's number counts its element's sites in the structure's order."], "structure": {"cell": {"a": 8.048, "b": 3.58, "c": 11.667}, "sites": [["Sc", "2a", 0, 0, 0.0093], ["Sc", "2b", 0.5, 0, 0], ["Sc", "4c", 0.2411, 0, 0.3462], ["O", "2a", 0, 0, 0.4236], ["O", "2b", 0.5, 0, 0.4063], ["O", "4c", 0.246, 0, 0.9388], ["Se", "2a", 0, 0, 0.6968], ["Se", "4c", 0.3492, 0, 0.6712]], "relaxed_in": "r²SCAN", "starting_structure": "a calculated one, made by putting other elements into a structure from the Materials Project or the Crystallography Open Database and relaxing it with the learned potential PET-OMat"}, "values": {"sites": {"Sc1": {"Vzz_1e21_V_per_m2": -4.38, "asymmetry": 0.31, "Vzz_axis": "along b", "isotope": "45Sc", "quadrupole_coupling_size_MHz": 23.3, "highest_NQR_line_MHz": 4.94}, "Sc2": {"Vzz_1e21_V_per_m2": 4.07, "asymmetry": 0.01, "Vzz_axis": "along c", "isotope": "45Sc", "quadrupole_coupling_size_MHz": 21.7, "highest_NQR_line_MHz": 4.64}, "Sc3": {"Vzz_1e21_V_per_m2": 4.09, "asymmetry": 0.26, "Vzz_axis": "at 61° to its shortest bond (to O)", "isotope": "45Sc", "quadrupole_coupling_size_MHz": 21.7, "highest_NQR_line_MHz": 4.63}, "O1": {"Vzz_1e21_V_per_m2": 1.21, "asymmetry": 0.25, "isotope": "17O", "quadrupole_coupling_size_MHz": 0.748, "highest_NQR_line_MHz": 0.222}, "O2": {"Vzz_1e21_V_per_m2": 0.68, "asymmetry": 0.39, "isotope": "17O", "quadrupole_coupling_size_MHz": 0.418, "highest_NQR_line_MHz": 0.122}, "O3": {"Vzz_1e21_V_per_m2": 0.69, "asymmetry": 0.21, "isotope": "17O", "quadrupole_coupling_size_MHz": 0.428, "highest_NQR_line_MHz": 0.127}, "Se1": {"Vzz_1e21_V_per_m2": 15.4, "asymmetry": 0.02}, "Se2": {"Vzz_1e21_V_per_m2": 43.5, "asymmetry": 0.03}}}, "ground_state": {"method": "r²SCAN", "program": "dft", "energy_above_hull_meV_per_atom": 49, "magnetic_order": "none"}, "notes_on_the_results": {"notes": ["The remaining notes are on the crystal's structure and ground state.", "At its size, the gap in r²SCAN is typically 20 to 40% too narrow, by our tests, and can be under half the real one."]}, "run_times": {"this_property": ["r²SCAN single point with electric field gradients (11 atoms, 288 k-points): 17 s on 4 vCPUs (AMD EPYC)."]}}